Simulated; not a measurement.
{"subject": "Diffusion of Zr along the (21-31) twin boundary of Ru (hcp)", "series": ["Solutes and the host's own atoms diffusing along the (21-31) twin boundary of Ru (hcp), in which the moving element changes", "Diffusion of Zr along grain boundaries of Ru (hcp), in which the boundary changes", "Diffusion of Zr along the (21-31) twin boundary of metals, in which the host changes"], "method": "Plane-wave PAW r²SCAN, at a cutoff of 450 eV, with no spin–orbit coupling, zero-point energy, tunnelling or entropy. The periodic cell has 168 sites and one defect, 8.9 Å from its images. Its size is fixed, as are the atoms at its second boundary, 12.4 Å away. The perfect crystal's cell has 96 sites, and meshes that are about as dense. A learned potential proposed the defect's forms and the hops between them, some of several atoms at once, within about 4.5 Å of the boundary. An optimiser of ours then relaxed on r²SCAN's forces the forms that might be lowest, and the forms and saddles of the lowest routes, aiming at 0.03 eV/Å, on 4 k-points and with a Gaussian smearing of 0.25 eV. Those runs had no spin. It passed by those of the host's hops that the potential, corrected by the case's DFT results, put about 0.3 eV or more under their route's top. Hops in which atoms pass from site to site in a ring round the cell were left out. Each relaxed hop was traced from end to end, in steps that move no atom by more than about 1 Å, so a short one may have no points but its ends and its top. No frequencies were calculated. Each energy is a single point on 25 k-points, with a search for lower electronic states, extrapolated from a smearing of 0.15 eV. There the program solves a few k-points and interpolates to the rest, and the search's trials take a coarser mesh. The other methods are such single points on r²SCAN's deciding structures, on 25 k-points, scaled to their own volume of Ru: PBEsol (360 eV, lengths × 0.9954) and RPBE (360 eV, lengths × 1.0116). Lengths, charges and moments are r²SCAN's. A route is a chain of hops that carries Zr on without end, at least partly along the named direction, and its migration barrier is its highest point over that defect's lowest form. A guest and its vacancy or extra atom travel together, within about half the cell's width, so routes on which they part are left out. Each activation energy counts from the lowest state in its own cell, so where the boundary binds the mover it can have a higher one than the crystal and still carry more. An activation energy adds the cost of forming that defect from the lowest state of Zr in the same cell, with the host's atoms taken from or given to the perfect crystal.", "known_errors": "In random cases without a gap, a second search, twice as hard and on another potential, changed the easiest direction's value by 0.03 eV on average (2% of the mean value), and by over 0.1 eV in 4 of 32, and the other direction's by 0.02 eV on average (1% of the mean value), and by over 0.1 eV in 3 of 32. In tests, mostly of metals' grain boundaries, a new search in a cell of about twice the area changed the easiest direction's value by 0.15 eV on average (8% of the mean value), and by over 0.1 eV in 7 of 12, and the other direction's by 0.13 eV on average (6% of the mean value), and by over 0.1 eV in 3 of 11. One ordered boundary or interface at 0 K isn't a real one, which is more disordered and has many routes.", "lab_check": "This sort missed its lab check, of activation energies in metals. Differences between guests in one metal were off by 0.41 eV, or 148% of their measured size. Differences between metals' self-diffusion were off by 0.50 eV, or 54% of their measured size. Most guests' measurements are of the triple product, which includes segregation, and were compared with the route's top over the guest in the perfect crystal. The median of three of our higher-energy boundaries stood for a polycrystal. Each was taken in its easiest direction, though a real polycrystal needs the harder ones too.", "clean_boundary": {"method": "r²SCAN", "crystal": "hcp", "disorientation_deg": 31.92, "energy_J_m2": 1.965, "excess_volume_A": 0.3, "work_of_separation_J_m2": 5.08, "roomiest_hole_radius_A": 2.09, "roomiest_hole_radius_in_the_bulk_A": 1.89, "repeat_in_coincidence_cells": 1, "found_by": "A search of 1,665 trials on interatomic potentials, ranked by the learned PET-MAD, varied the grains' slide, the boundary's number of atoms and its repeat, at the crystal's composition. r²SCAN relaxed the lowest candidates, and this is the lowest of those that ended soundly, or the simplest that ties with it."}, "in_the_perfect_crystal": [{"defect": "Zr on a site", "searched": {"PET-MAD": {"starts": 5, "forms": 1}, "r²SCAN": {"forms": 1}}, "forms": [{"form": "A", "Zr": {"neighbours_A": {"Ru": [2.71, 2.71, 2.71, 2.71, 2.71, 2.71, 2.76, 2.76, 2.76, 2.77, 2.77, 2.77]}, "next_atom_beyond_those_A": 3.77, "Voronoi_volume_A3": 14.5, "from_the_nearest_Ru_site_A": 0.0, "Bader_charge_e": 1.58}, "over_the_lowest_form_eV": {"r²SCAN": 0.0}}], "lowest_form_over_the_lowest_state_of_Zr_here_eV": {"r²SCAN": 0.0, "PBEsol": 0.0, "RPBE": 0.0}}, {"defect": "Zr in place of Ru, with one Ru vacancy", "searched": {"PET-MAD": {"starts": 40, "forms": 10, "paths": 38}, "r²SCAN": {"forms": 4, "paths": 3}}, "forms": [{"form": "A", "Zr": {"neighbours_A": {"Ru": [2.63, 2.63, 2.66, 2.66, 2.77, 2.77, 2.81, 2.89, 2.89, 2.89, 2.89]}, "next_atom_beyond_those_A": 3.56, "Voronoi_volume_A3": 16.4, "from_the_nearest_Ru_site_A": 0.29, "Bader_charge_e": 1.59}, "emptiest_Ru_site_before_it_was_emptied": {"neighbours_A": {"Ru": [2.64, 2.64, 2.64, 2.64, 2.64, 2.64, 2.7, 2.7, 2.7, 2.7, 2.7, 2.7]}, "next_atom_beyond_those_A": 3.78, "Voronoi_volume_A3": 13.5}, "nearest_atom_to_that_site_now_A": 2.35, "Zr_to_that_A": 2.35, "over_the_lowest_form_eV": {"r²SCAN": 0.0}}, {"form": "B", "Zr": {"neighbours_A": {"Ru": [2.65, 2.65, 2.68, 2.7, 2.72, 2.72, 2.81, 2.81, 2.86, 2.86, 2.99]}, "next_atom_beyond_those_A": 3.56, "Voronoi_volume_A3": 16.2, "from_the_nearest_Ru_site_A": 0.24, "Bader_charge_e": 1.58}, "emptiest_Ru_site_before_it_was_emptied": {"neighbours_A": {"Ru": [2.64, 2.64, 2.64, 2.64, 2.64, 2.64, 2.7, 2.7, 2.7, 2.7, 2.7, 2.7]}, "next_atom_beyond_those_A": 3.78, "Voronoi_volume_A3": 13.5}, "nearest_atom_to_that_site_now_A": 2.46, "Zr_to_that_A": 2.46, "over_the_lowest_form_eV": {"r²SCAN": 0.1}}, {"form": "C", "Zr": {"neighbours_A": {"Ru": [2.71, 2.71, 2.71, 2.71, 2.71, 2.72, 2.76, 2.76, 2.77, 2.77, 2.77, 2.77]}, "next_atom_beyond_those_A": 3.77, "Voronoi_volume_A3": 14.5, "from_the_nearest_Ru_site_A": 0.01, "Bader_charge_e": 1.57}, "emptiest_Ru_site_before_it_was_emptied": {"neighbours_A": {"Ru": [2.64, 2.64, 2.64, 2.64, 2.64, 2.64, 2.7, 2.7, 2.7, 2.7, 2.7, 2.7]}, "next_atom_beyond_those_A": 3.78, "Voronoi_volume_A3": 13.5}, "nearest_atom_to_that_site_now_A": 2.61, "Zr_to_that_A": 4.68, "over_the_lowest_form_eV": {"r²SCAN": 0.42}}], "lowest_form_over_the_lowest_state_of_Zr_here_eV": {"r²SCAN": 2.4, "PBEsol": 2.6, "RPBE": 2.27}, "main_hops": [{"hop": 1, "between_forms": ["B", "B"], "atoms_that_move_A": [["Zr", 2.22]], "Zr_at_the_top": {"neighbours_A": {"Ru": [2.48, 2.5, 2.51, 2.54, 2.94, 2.94, 2.94, 2.94]}, "next_atom_beyond_those_A": 3.5, "Voronoi_volume_A3": 17.7, "Bader_charge_e": 1.56}, "top_over_its_two_ends_eV": {"r²SCAN": [0.84, 0.84]}, "top_over_the_lowest_form_eV": {"r²SCAN": 0.94}}, {"hop": 2, "between_forms": ["B", "one that isn't listed"], "atoms_that_move_A": [["Ru", 2.63]], "Ru_at_the_top": {"neighbours_A": {"Ru": [2.4, 2.45, 2.45, 2.55, 2.8, 2.8, 2.89, 2.89]}, "next_atom_beyond_those_A": 3.32, "Voronoi_volume_A3": 16.8, "Bader_charge_e": 0.03}, "top_over_the_lowest_form_eV": {"r²SCAN": 2.29}}, {"hop": 3, "between_forms": ["B", "C"], "atoms_that_move_A": [["Ru", 2.6]], "Ru_at_the_top": {"neighbours_A": {"Ru": [2.39, 2.44, 2.44, 2.56, 2.81, 2.81, 2.82, 2.82]}, "next_atom_beyond_those_A": 3.44, "Voronoi_volume_A3": 16.7, "Bader_charge_e": 0.03}, "top_over_its_two_ends_eV": {"r²SCAN": [2.26, 1.94]}, "top_over_the_lowest_form_eV": {"r²SCAN": 2.35}}], "lowest_route_in_any_direction": {"hops_in_a_repeat": 6, "repeat_A": 2.7, "highest_hop": 3, "migration_barrier_eV": {"r²SCAN": 2.35, "PBEsol": 2.42, "RPBE": 2.16}}}, {"defect": "Zr as an interstitial, or on a site beside an interstitial Ru atom", "not_calculated": "The learned potential put this defect's forms, and any routes that it found, over 1 eV above another's."}], "at_the_boundary": [{"defect": "Zr on a site", "searched": {"PET-MAD": {"starts": 36, "forms": 20}, "r²SCAN": {"forms": 1}}, "forms": [{"form": "A", "Zr": {"height_A": 0.51, "neighbours_A": {"Ru": [2.54, 2.63, 2.71, 2.8, 2.81, 2.88, 2.92, 2.94, 2.99, 3.04, 3.19]}, "next_atom_beyond_those_A": 3.55, "Voronoi_volume_A3": 17.3, "from_the_nearest_Ru_site_A": 0.12, "Bader_charge_e": 1.63}, "over_the_lowest_form_eV": {"r²SCAN": 0.0}}], "lowest_form_over_the_lowest_state_of_Zr_here_eV": {"r²SCAN": 0.0, "PBEsol": 0.0, "RPBE": 0.0}}, {"defect": "Zr in place of Ru, with one Ru vacancy", "searched": {"PET-MAD": {"starts": 292, "forms": 264, "paths": 558}, "r²SCAN": {"forms": 26, "paths": 17, "further_tops_looked_at": 12}}, "forms": [{"form": "A", "Zr": {"height_A": 0.1, "neighbours_A": {"Ru": [2.67, 2.75, 2.76, 2.97, 2.98, 3.01, 3.02, 3.03, 3.04, 3.14, 3.23]}, "next_atom_beyond_those_A": 3.44, "Voronoi_volume_A3": 19.0, "from_the_nearest_Ru_site_A": 1.09, "Bader_charge_e": 1.69}, "emptiest_Ru_site_before_it_was_emptied": {"height_A": 1.34, "neighbours_A": {"Ru": [2.33, 2.57, 2.59, 2.59, 2.59, 2.6, 2.64, 2.67, 2.72, 2.83]}, "next_atom_beyond_those_A": 3.66, "Voronoi_volume_A3": 13.8}, "nearest_atom_to_that_site_now_A": 1.26, "Zr_to_that_A": 1.26, "over_the_lowest_form_eV": {"r²SCAN": 0.0}}, {"form": "B", "Zr": {"height_A": 1.72, "neighbours_A": {"Ru": [2.61, 2.69, 2.7, 2.77, 2.88, 2.99, 3.05, 3.08, 3.13, 3.23, 3.23, 3.28]}, "next_atom_beyond_those_A": 3.33, "Voronoi_volume_A3": 18.3, "from_the_nearest_Ru_site_A": 0.74, "Bader_charge_e": 1.66}, "emptiest_Ru_site_before_it_was_emptied": {"height_A": 0.91, "neighbours_A": {"Ru": [2.33, 2.6, 2.62, 2.63, 2.65, 2.65, 2.66, 2.7, 2.71, 2.79]}, "next_atom_beyond_those_A": 3.33, "Voronoi_volume_A3": 14.2}, "nearest_atom_to_that_site_now_A": 1.76, "Zr_to_that_A": 2.04, "host_atoms_well_off_their_sites": 1, "over_the_lowest_form_eV": {"r²SCAN": 1.11}}, {"form": "C", "Zr": {"height_A": 0.4, "neighbours_A": {"Ru": [2.47, 2.64, 2.65, 2.71, 2.76, 2.8, 2.82, 2.87, 3.0]}, "next_atom_beyond_those_A": 3.37, "Voronoi_volume_A3": 16.9, "from_the_nearest_Ru_site_A": 0.25, "Bader_charge_e": 1.52}, "emptiest_Ru_site_before_it_was_emptied": {"height_A": 0.91, "neighbours_A": {"Ru": [2.33, 2.6, 2.62, 2.63, 2.65, 2.65, 2.66, 2.7, 2.71, 2.79]}, "next_atom_beyond_those_A": 3.33, "Voronoi_volume_A3": 14.2}, "nearest_atom_to_that_site_now_A": 2.17, "Zr_to_that_A": 2.55, "over_the_lowest_form_eV": {"r²SCAN": 1.81}}, {"form": "D", "Zr": {"height_A": 0.17, "neighbours_A": {"Ru": [2.62, 2.62, 2.67, 2.82, 2.85, 2.87, 2.89, 2.89, 2.89, 2.9, 2.92]}, "next_atom_beyond_those_A": 3.62, "Voronoi_volume_A3": 16.7, "from_the_nearest_Ru_site_A": 0.08, "Bader_charge_e": 1.56}, "emptiest_Ru_site_before_it_was_emptied": {"height_A": 0.57, "neighbours_A": {"Ru": [2.47, 2.59, 2.6, 2.6, 2.64, 2.66, 2.71, 2.72, 2.72, 2.79]}, "next_atom_beyond_those_A": 3.33, "Voronoi_volume_A3": 14.7}, "nearest_atom_to_that_site_now_A": 2.38, "Zr_to_that_A": 2.83, "over_the_lowest_form_eV": {"r²SCAN": 1.92}}, {"form": "E", "Zr": {"height_A": 1.79, "neighbours_A": {"Ru": [2.55, 2.65, 2.65, 2.66, 2.66, 2.89, 3.05, 3.09, 3.14]}, "next_atom_beyond_those_A": 3.27, "Voronoi_volume_A3": 17.6, "from_the_nearest_Ru_site_A": 1.07, "Bader_charge_e": 1.58}, "emptiest_Ru_site_before_it_was_emptied": {"height_A": 1.69, "neighbours_A": {"Ru": [2.47, 2.57, 2.58, 2.6, 2.6, 2.6, 2.61, 2.65, 2.67, 2.7, 2.91]}, "next_atom_beyond_those_A": 3.65, "Voronoi_volume_A3": 13.3}, "nearest_atom_to_that_site_now_A": 2.07, "Zr_to_that_A": 2.07, "host_atoms_well_off_their_sites": 3, "over_the_lowest_form_eV": {"r²SCAN": 2.38}}, {"form": "F", "Zr": {"height_A": 0.43, "neighbours_A": {"Ru": [2.5, 2.67, 2.69, 2.7, 2.7, 2.82, 2.83, 2.85, 2.89, 3.14]}, "next_atom_beyond_those_A": 3.42, "Voronoi_volume_A3": 17.0, "from_the_nearest_Ru_site_A": 0.24, "Bader_charge_e": 1.56}, "emptiest_Ru_site_before_it_was_emptied": {"height_A": 0.22, "neighbours_A": {"Ru": [2.56, 2.6, 2.61, 2.73, 2.76, 2.77, 2.79, 2.79, 2.83, 2.87, 2.87, 2.91]}, "next_atom_beyond_those_A": 3.67, "Voronoi_volume_A3": 14.9}, "nearest_atom_to_that_site_now_A": 2.53, "Zr_to_that_A": 2.91, "over_the_lowest_form_eV": {"r²SCAN": 2.48}}], "lowest_form_over_the_lowest_state_of_Zr_here_eV": {"r²SCAN": 0.32, "PBEsol": 0.33, "RPBE": 0.29}, "main_hops": [{"hop": 1, "between_forms": ["one that isn't listed", "B"], "atoms_that_move_A": [["Ru", 2.2], ["Ru", 1.65]], "Ru_at_the_top": {"height_A": 1.96, "neighbours_A": {"Ru": [2.4, 2.53, 2.53, 2.6, 2.62, 2.7], "Zr": [2.45]}, "next_atom_beyond_those_A": 3.31, "Voronoi_volume_A3": 15.6, "Bader_charge_e": -0.26}, "top_over_the_lowest_form_eV": {"r²SCAN": 2.83}}, {"hop": 2, "between_forms": ["one that isn't listed", "one that isn't listed"], "atoms_that_move_A": [["Ru", 2.63]], "Ru_at_the_top": {"height_A": 0.85, "neighbours_A": {"Ru": [2.4, 2.5, 2.52, 2.68, 2.88, 3.07, 3.17], "Zr": [2.65]}, "next_atom_beyond_those_A": 3.54, "Voronoi_volume_A3": 18.3, "Bader_charge_e": -0.17}, "top_over_the_lowest_form_eV": {"r²SCAN": 2.87}}, {"hop": 3, "between_forms": ["B", "E"], "atoms_that_move_A": [["Ru", 2.58], ["Zr", 1.7], ["Ru", 1.54]], "Zr_at_the_top": {"height_A": 1.82, "neighbours_A": {"Ru": [2.38, 2.46]}, "next_atom_beyond_those_A": 2.72, "Voronoi_volume_A3": 18.1, "Bader_charge_e": 1.55}, "top_over_its_two_ends_eV": {"r²SCAN": [1.8, 0.53]}, "top_over_the_lowest_form_eV": {"r²SCAN": 2.9}}, {"hop": 4, "between_forms": ["one that isn't listed", "one that isn't listed"], "atoms_that_move_A": [["Ru", 2.28]], "Ru_at_the_top": {"height_A": 0.79, "neighbours_A": {"Ru": [2.56, 2.57, 2.6, 2.73, 2.75, 3.01, 3.09, 3.16]}, "next_atom_beyond_those_A": 3.21, "Voronoi_volume_A3": 18.6, "Bader_charge_e": 0.09, "moment_muB": 0.86}, "top_over_the_lowest_form_eV": {"r²SCAN": 3.02}}, {"hop": 5, "between_forms": ["one that isn't listed", "one that isn't listed"], "atoms_that_move_A": [["Ru", 2.63], ["Zr", 2.04]], "Zr_at_the_top": {"height_A": 0.35, "neighbours_A": {"Ru": [2.47, 2.65, 2.69, 2.69, 2.71, 2.87, 2.89, 2.92, 2.95, 3.0, 3.09]}, "next_atom_beyond_those_A": 3.25, "Voronoi_volume_A3": 16.2, "Bader_charge_e": 1.56}, "top_over_the_lowest_form_eV": {"r²SCAN": 3.05}}, {"hop": 6, "between_forms": ["F", "D"], "atoms_that_move_A": [["Zr", 2.95]], "Zr_at_the_top": {"height_A": 0.57, "neighbours_A": {"Ru": [2.4, 2.43, 2.53]}, "next_atom_beyond_those_A": 2.82, "Voronoi_volume_A3": 18.6, "Bader_charge_e": 1.53}, "top_over_its_two_ends_eV": {"r²SCAN": [0.6, 1.16]}, "top_over_the_lowest_form_eV": {"r²SCAN": 3.08}}, {"hop": 7, "between_forms": ["C", "F"], "atoms_that_move_A": [["Ru", 2.56], ["Ru", 2.44]], "Ru_at_the_top": {"height_A": 0.15, "neighbours_A": {"Ru": [2.39, 2.52, 2.64, 2.75, 2.82]}, "next_atom_beyond_those_A": 3.18, "Voronoi_volume_A3": 19.1, "Bader_charge_e": 0.01}, "top_over_its_two_ends_eV": {"r²SCAN": [1.27, 0.6]}, "top_over_the_lowest_form_eV": {"r²SCAN": 3.08}}], "lowest_route_along_[-12-1-3]": {"highest_hop": 3, "migration_barrier_eV": {"r²SCAN": 2.9, "PBEsol": 3.04, "RPBE": 2.73}}, "lowest_route_along_the_normal_to_[-12-1-3]": {"hops_in_a_repeat": 16, "repeat_A": {"[-12-1-3]": 1.43, "normal to [-12-1-3]": 6.17}, "highest_hop": 7, "migration_barrier_eV": {"r²SCAN": 3.08, "PBEsol": 3.33, "RPBE": 2.9}}}, {"defect": "Zr as an interstitial, or on a site beside an interstitial Ru atom", "searched": {"PET-MAD": {"starts": 254, "forms": 110, "paths": 1710}, "r²SCAN": {"forms": 16, "paths": 9, "further_tops_looked_at": 37}}, "forms": [{"form": "A", "Zr": {"height_A": 1.28, "neighbours_A": {"Ru": [2.68, 2.76, 2.77, 2.82, 2.83, 2.86, 2.86, 2.87, 2.92, 3.04, 3.14, 3.19, 3.35, 3.4]}, "next_atom_beyond_those_A": 3.41, "Voronoi_volume_A3": 17.1, "from_the_nearest_Ru_site_A": 0.37, "Bader_charge_e": 1.64}, "Ru_atom_farthest_off_a_site": {"height_A": 0.46, "neighbours_A": {"Ru": [2.3, 2.35, 2.42, 2.45, 2.5, 2.53, 2.65, 2.79]}, "next_atom_beyond_those_A": 2.92, "Voronoi_volume_A3": 13.0, "from_the_nearest_Ru_site_A": 1.96}, "Zr_to_that_A": 2.92, "host_atoms_well_off_their_sites": 1, "over_the_lowest_form_eV": {"r²SCAN": 0.0}}, {"form": "B", "Zr": {"height_A": 0.85, "neighbours_A": {"Ru": [2.38, 2.4, 2.64, 2.65, 2.69, 2.9, 2.95, 2.98]}, "next_atom_beyond_those_A": 3.04, "Voronoi_volume_A3": 15.4, "from_the_nearest_Ru_site_A": 0.85, "Bader_charge_e": 1.51}, "Ru_atom_farthest_off_a_site": {"height_A": 0.15, "neighbours_A": {"Ru": [2.33, 2.42, 2.46, 2.51, 2.53, 2.55, 2.64, 2.7, 2.73]}, "next_atom_beyond_those_A": 3.5, "Voronoi_volume_A3": 13.4, "from_the_nearest_Ru_site_A": 1.6}, "Zr_to_that_A": 4.85, "host_atoms_well_off_their_sites": 2, "over_the_lowest_form_eV": {"r²SCAN": 0.98}}, {"form": "C", "Zr": {"height_A": 0.38, "neighbours_A": {"Ru": [2.43, 2.46, 2.48, 2.49, 2.67, 2.75, 2.91, 3.0]}, "next_atom_beyond_those_A": 3.19, "Voronoi_volume_A3": 15.3, "from_the_nearest_Ru_site_A": 1.32, "Bader_charge_e": 1.46}, "host_atoms_well_off_their_sites": 2, "over_the_lowest_form_eV": {"r²SCAN": 1.36}}, {"form": "D", "Zr": {"height_A": 0.86, "neighbours_A": {"Ru": [2.46, 2.7, 2.72, 2.72, 2.76, 2.77, 2.77, 2.87, 2.88, 2.89, 2.97, 3.09]}, "next_atom_beyond_those_A": 3.56, "Voronoi_volume_A3": 15.6, "from_the_nearest_Ru_site_A": 0.19, "Bader_charge_e": 1.57}, "Ru_atom_farthest_off_a_site": {"height_A": 0.76, "neighbours_A": {"Ru": [2.28, 2.39, 2.39, 2.54, 2.58, 2.8, 2.87, 2.88]}, "next_atom_beyond_those_A": 2.97, "Voronoi_volume_A3": 13.8, "from_the_nearest_Ru_site_A": 1.34}, "Zr_to_that_A": 2.97, "host_atoms_well_off_their_sites": 3, "over_the_lowest_form_eV": {"r²SCAN": 1.55}}, {"form": "E", "Zr": {"height_A": 0.9, "neighbours_A": {"Ru": [2.44, 2.69, 2.73, 2.74, 2.74, 2.74, 2.75, 2.75, 2.78, 2.88, 3.17]}, "next_atom_beyond_those_A": 3.65, "Voronoi_volume_A3": 15.6, "from_the_nearest_Ru_site_A": 0.11, "Bader_charge_e": 1.54}, "Ru_atom_farthest_off_a_site": {"height_A": 0.17, "neighbours_A": {"Ru": [2.34, 2.36, 2.4, 2.59, 2.66, 2.68, 2.71, 2.84, 2.89, 2.89]}, "next_atom_beyond_those_A": 3.4, "Voronoi_volume_A3": 14.0, "from_the_nearest_Ru_site_A": 1.44}, "Zr_to_that_A": 4.56, "host_atoms_well_off_their_sites": 2, "over_the_lowest_form_eV": {"r²SCAN": 1.92}}], "lowest_form_over_the_lowest_state_of_Zr_here_eV": {"r²SCAN": 1.37, "PBEsol": 1.34, "RPBE": 1.22}, "main_hops": [{"hop": 1, "between_forms": ["B", "C"], "atoms_that_move_A": [["Zr", 1.74], ["Ru", 1.72], ["Ru", 1.54], ["Ru", 1.19], ["Ru", 0.83]], "Zr_at_the_top": {"height_A": 0.45, "neighbours_A": {"Ru": [2.36, 2.48, 2.51, 2.55, 2.6, 2.68, 2.84, 3.01]}, "next_atom_beyond_those_A": 3.07, "Voronoi_volume_A3": 14.8, "Bader_charge_e": 1.42}, "top_over_its_two_ends_eV": {"r²SCAN": [1.03, 0.65]}, "top_over_the_lowest_form_eV": {"r²SCAN": 2.01}}, {"hop": 2, "between_forms": ["D", "E"], "atoms_that_move_A": [["Ru", 1.98], ["Ru", 1.62], ["Ru", 1.19], ["Ru", 1.18]], "Ru_at_the_top": {"height_A": 0.41, "neighbours_A": {"Ru": [2.23, 2.36, 2.39, 2.4, 2.48, 2.61, 2.79]}, "next_atom_beyond_those_A": 2.96, "Voronoi_volume_A3": 13.5, "Bader_charge_e": -0.03}, "top_over_its_two_ends_eV": {"r²SCAN": [0.87, 0.5]}, "top_over_the_lowest_form_eV": {"r²SCAN": 2.42}}], "lowest_route_along_[-12-1-3]": {"hops_in_a_repeat": 13, "repeat_A": {"[-12-1-3]": 1.42, "normal to [-12-1-3]": 6.17}, "highest_hop": 2, "migration_barrier_eV": {"r²SCAN": 2.42, "PBEsol": 2.58, "RPBE": 2.31}}, "lowest_route_along_the_normal_to_[-12-1-3]": {"hops_in_a_repeat": 13, "repeat_A": {"[-12-1-3]": 1.42, "normal to [-12-1-3]": 6.17}, "highest_hop": 2, "migration_barrier_eV": {"r²SCAN": 2.42, "PBEsol": 2.58, "RPBE": 2.31}}}], "result": {"in the perfect crystal": {"carried_in_r²SCAN_by": "Zr in place of Ru, with one Ru vacancy", "activation_energy_eV": {"r²SCAN": 4.75, "PBEsol": 5.02, "RPBE": 4.43}}, "along [-12-1-3]": {"carried_in_r²SCAN_by": "Zr in place of Ru, with one Ru vacancy", "activation_energy_eV": {"r²SCAN": 3.22, "PBEsol": 3.38, "RPBE": 3.02}}, "along the normal to [-12-1-3]": {"carried_in_r²SCAN_by": "Zr in place of Ru, with one Ru vacancy", "activation_energy_eV": {"r²SCAN": 3.4, "PBEsol": 3.66, "RPBE": 3.19}}, "segregation_energy_eV_negative_if_bound": {"r²SCAN": -1.29, "PBEsol": -1.34, "RPBE": -1.2}, "easiest_top_over_the_lowest_state_in_the_perfect_crystal_eV": {"r²SCAN": 1.93, "PBEsol": 2.04, "RPBE": 1.82}, "easiest_direction_less_the_perfect_crystal_eV": {"r²SCAN": -1.53, "PBEsol": -1.65, "RPBE": -1.4}, "agreement": "The methods agree on the sign. In r²SCAN, PBEsol and RPBE the activation energy is lower along the boundary. They span 0.25 eV, or 15% of the largest.", "with_the_segregation_energy_counted": {"about": "That difference plus the segregation energy is the change in the activation energy of the flux of Zr, while it's dilute and in equilibrium with the perfect crystal. A strongly bound one soon fills its sites, and then gains less.", "easiest_direction_less_the_perfect_crystal_eV": {"r²SCAN": -2.82, "PBEsol": -2.98, "RPBE": -2.61}, "agreement": "The methods agree on the sign. In r²SCAN, PBEsol and RPBE that flux has a lower activation energy along the boundary. They span 0.37 eV, or 12% of the largest."}, "log10_rates": {"about": "The common logarithm of (kT/h) exp(−E/kT), per second, with that activation energy as E. The prefactor is assumed, and entropies and correlation are left out, so it may be off by a few powers of ten.", "at_100_C": {"easiest direction": {"r²SCAN": -30.6, "PBEsol": -32.8, "RPBE": -27.9, "spread": 4.9}, "perfect crystal": {"r²SCAN": -51.3, "PBEsol": -54.9, "RPBE": -46.9, "spread": 8.0}}, "at_400_C": {"easiest direction": {"r²SCAN": -11.0, "PBEsol": -12.2, "RPBE": -9.5, "spread": 2.7}, "perfect crystal": {"r²SCAN": -22.4, "PBEsol": -24.4, "RPBE": -20.0, "spread": 4.4}}}}, "structures": {"of": "Zr in place of Ru, with one Ru vacancy, at the boundary, relaxed in r²SCAN", "cell_A": [[8.6692, 6.1701, 0.0], [-6.474, 6.1701, 0.0], [0.0, 0.0, 24.8674]], "boundary_at_z_A": 12.43, "symbols": "Ru Ru Ru Ru Ru Ru Ru Ru Ru Ru Ru Ru Ru Ru Ru Ru Ru Ru Ru Ru Ru Ru Ru Ru Ru Ru Ru Ru Ru Ru Ru Ru Ru Ru Ru Ru Ru Ru Ru Ru Ru Ru Ru Ru Ru Ru Ru Ru Ru Ru Ru Ru Ru Ru Ru Ru Ru Ru Ru Ru Ru Ru Ru Ru Ru Ru Ru Ru Ru Ru Ru Ru Ru Ru Ru Ru Ru Ru Ru Ru Ru Ru Ru Ru Ru Ru Ru Ru Ru Ru Ru Ru Ru Ru Ru Ru Ru Ru Ru Ru Ru Ru Ru Ru Ru Ru Ru Ru Ru Ru Ru Ru Ru Ru Ru Ru Ru Ru Ru Ru Ru Ru Ru Ru Ru Ru Ru Ru Ru Ru Ru Ru Ru Ru Ru Ru Ru Ru Ru Ru Ru Ru Ru Ru Ru Ru Ru Ru Ru Ru Ru Ru Ru Ru Ru Ru Ru Ru Ru Ru Ru Ru Ru Ru Ru Ru Zr", "lowest_form_A": [[4.06, 0.1, 0.57], [3.13, 2.56, 0.91], [-0.53, 4.72, 1.59], [0.55, 2.3, 1.69], [1.62, 5.29, 23.46], [2.69, 2.96, 23.52], [0.23, 3.25, 24.3], [1.37, 0.72, 24.65], [2.63, 6.27, 0.57], [1.7, 8.73, 0.91], [-1.96, 10.88, 1.59], [-0.88, 8.47, 1.69], [0.19, 11.46, 23.46], [1.26, 9.12, 23.52], [-1.19, 9.42, 24.3], [-0.06, 6.89, 24.65], [7.68, 6.27, 0.57], [6.75, 8.73, 0.91], [3.09, 10.88, 1.59], [4.17, 8.47, 1.69], [5.24, 11.46, 23.46], [6.31, 9.12, 23.52], [3.86, 9.42, 24.3], [4.99, 6.89, 24.65], [2.03, 4.41, 2.41], [2.36, 0.62, 2.52], [4.88, 0.36, 3.27], [3.8, 2.76, 3.48], [1.27, 2.46, 4.18], [0.18, 4.87, 4.27], [2.7, 4.58, 5.0], [3.06, 0.81, 5.15], [0.54, 0.52, 5.87], [-0.53, 2.94, 6.07], [1.98, 2.63, 6.76], [0.91, 5.04, 6.9], [3.43, 4.74, 7.64], [3.8, 0.98, 7.78], [1.25, 0.7, 8.52], [0.18, 3.1, 8.68], [2.71, 2.81, 9.36], [1.58, 5.17, 9.57], [-0.94, 4.86, 10.38], [4.5, 1.11, 10.39], [2.01, 0.93, 11.03], [3.42, 2.97, 11.84], [2.29, 5.55, 12.22], [-0.46, 6.0, 13.0], [4.17, 1.45, 13.99], [3.1, 3.86, 14.1], [1.63, 1.76, 14.8], [1.27, 5.51, 14.9], [-1.24, 5.81, 15.68], [-0.14, 3.42, 15.85], [2.35, 3.71, 16.57], [3.45, 1.3, 16.68], [0.93, 1.6, 17.41], [0.57, 5.37, 17.56], [3.09, 5.66, 18.28], [4.16, 3.24, 18.44], [1.64, 3.55, 19.16], [2.72, 1.14, 19.3], [0.19, 1.42, 20.05], [-0.18, 5.2, 20.18], [2.35, 5.49, 20.91], [3.44, 3.08, 21.03], [0.89, 3.37, 21.71], [2.02, 0.99, 21.96], [4.55, 1.28, 22.69], [-0.89, 5.06, 22.79], [0.6, 10.58, 2.41], [0.93, 6.79, 2.52], [3.46, 6.53, 3.27], [2.37, 8.92, 3.48], [-0.16, 8.63, 4.17], [-1.25, 11.04, 4.26], [1.27, 10.75, 5.0], [1.63, 6.97, 5.14], [-0.9, 6.68, 5.87], [-1.97, 9.1, 6.03], [0.56, 8.79, 6.75], [-0.52, 11.21, 6.89], [2.0, 10.93, 7.63], [2.36, 7.13, 7.78], [-0.16, 6.84, 8.5], [-1.26, 9.27, 8.61], [1.3, 8.99, 9.28], [0.18, 11.37, 9.53], [-2.38, 11.08, 10.26], [3.07, 7.29, 10.33], [0.58, 7.05, 11.03], [-0.47, 9.39, 11.07], [1.96, 9.09, 11.87], [0.82, 11.6, 12.21], [-1.82, 12.23, 13.02], [-0.9, 9.77, 13.34], [2.75, 7.62, 14.02], [1.67, 10.04, 14.12], [0.18, 7.93, 14.82], [-0.13, 11.73, 14.94], [-2.67, 11.98, 15.68], [-1.6, 9.59, 15.9], [0.94, 9.88, 16.58], [2.02, 7.45, 16.66], [-0.5, 7.77, 17.41], [-0.86, 11.54, 17.57], [1.66, 11.83, 18.28], [2.74, 9.41, 18.45], [0.21, 9.72, 19.16], [1.29, 7.3, 19.3], [-1.24, 7.59, 20.06], [-1.61, 11.37, 20.19], [0.92, 11.66, 20.91], [2.01, 9.24, 21.03], [-0.54, 9.54, 21.71], [0.6, 7.16, 21.96], [3.12, 7.45, 22.69], [-2.31, 11.23, 22.79], [5.65, 10.58, 2.41], [5.98, 6.79, 2.52], [8.51, 6.53, 3.27], [7.42, 8.93, 3.49], [4.89, 8.63, 4.17], [3.8, 11.04, 4.26], [6.33, 10.75, 5.02], [6.68, 6.97, 5.15], [4.15, 6.68, 5.87], [3.08, 9.1, 6.02], [5.61, 8.79, 6.75], [4.53, 11.22, 6.9], [7.05, 10.93, 7.66], [7.42, 7.16, 7.78], [4.89, 6.86, 8.47], [3.79, 9.28, 8.58], [6.35, 8.97, 9.29], [5.22, 11.36, 9.54], [2.68, 11.1, 10.26], [8.1, 7.33, 10.41], [5.58, 7.02, 11.01], [4.47, 9.4, 11.05], [6.78, 9.06, 11.93], [5.82, 11.62, 12.22], [3.17, 12.25, 13.0], [4.13, 9.77, 13.35], [7.76, 7.62, 14.03], [6.77, 10.09, 14.09], [5.22, 7.94, 14.84], [4.9, 11.72, 14.92], [2.38, 11.98, 15.69], [3.46, 9.59, 15.91], [5.99, 9.88, 16.56], [7.08, 7.48, 16.68], [4.55, 7.77, 17.42], [4.19, 11.54, 17.56], [6.71, 11.83, 18.28], [7.79, 9.41, 18.41], [5.26, 9.72, 19.15], [6.34, 7.31, 19.31], [3.81, 7.59, 20.06], [3.44, 11.37, 20.19], [5.97, 11.66, 20.9], [7.06, 9.25, 21.02], [4.51, 9.54, 21.71], [5.64, 7.16, 21.96], [8.17, 7.45, 22.69], [2.74, 11.23, 22.79], [0.73, 3.28, 12.33]], "top_of_the_easiest_route_A": [[4.06, 0.1, 0.57], [3.13, 2.56, 0.91], [-0.53, 4.72, 1.59], [0.55, 2.3, 1.69], [1.62, 5.29, 23.46], [2.69, 2.96, 23.52], [0.23, 3.25, 24.3], [1.37, 0.72, 24.65], [2.63, 6.27, 0.57], [1.7, 8.73, 0.91], [-1.96, 10.88, 1.59], [-0.88, 8.47, 1.69], [0.19, 11.46, 23.46], [1.26, 9.12, 23.52], [-1.19, 9.42, 24.3], [-0.06, 6.89, 24.65], [7.68, 6.27, 0.57], [6.75, 8.73, 0.91], [3.09, 10.88, 1.59], [4.17, 8.47, 1.69], [5.24, 11.46, 23.46], [6.31, 9.12, 23.52], [3.86, 9.42, 24.3], [4.99, 6.89, 24.65], [2.03, 4.41, 2.41], [2.36, 0.62, 2.51], [4.88, 0.37, 3.26], [3.8, 2.76, 3.48], [1.27, 2.47, 4.17], [0.18, 4.87, 4.27], [2.7, 4.58, 5.0], [3.07, 0.81, 5.15], [0.54, 0.52, 5.87], [-0.53, 2.94, 6.04], [1.99, 2.64, 6.75], [0.91, 5.05, 6.9], [3.43, 4.76, 7.65], [3.79, 1.0, 7.76], [1.27, 0.7, 8.5], [0.19, 3.11, 8.63], [2.71, 2.81, 9.36], [1.6, 5.2, 9.55], [-0.91, 4.9, 10.24], [4.48, 1.12, 10.37], [2.0, 0.9, 11.1], [0.89, 3.3, 11.28], [3.38, 3.03, 11.88], [2.35, 5.57, 12.17], [-0.23, 5.15, 12.85], [5.16, 1.36, 12.96], [1.69, 3.71, 13.76], [1.22, 5.68, 15.03], [-1.28, 5.82, 15.63], [-0.12, 3.39, 15.81], [2.34, 3.71, 16.54], [3.48, 1.29, 16.78], [0.92, 1.59, 17.43], [0.54, 5.38, 17.56], [3.07, 5.64, 18.26], [4.16, 3.24, 18.45], [1.64, 3.56, 19.13], [2.72, 1.12, 19.32], [0.19, 1.42, 20.04], [-0.18, 5.19, 20.2], [2.35, 5.49, 20.91], [3.43, 3.07, 21.03], [0.88, 3.37, 21.72], [2.02, 0.99, 21.97], [4.55, 1.27, 22.7], [-0.89, 5.06, 22.79], [0.6, 10.58, 2.41], [0.93, 6.79, 2.52], [3.46, 6.53, 3.26], [2.37, 8.93, 3.48], [-0.16, 8.64, 4.17], [-1.25, 11.04, 4.26], [1.28, 10.75, 5.0], [1.63, 6.98, 5.14], [-0.89, 6.69, 5.87], [-1.97, 9.11, 6.04], [0.55, 8.8, 6.75], [-0.52, 11.21, 6.89], [2.01, 10.93, 7.63], [2.36, 7.16, 7.77], [-0.16, 6.86, 8.51], [-1.25, 9.27, 8.65], [1.29, 8.99, 9.32], [0.19, 11.37, 9.5], [-2.33, 11.12, 10.25], [3.09, 7.32, 10.31], [0.55, 7.04, 11.08], [-0.53, 9.36, 11.2], [1.98, 9.08, 11.87], [0.72, 11.56, 12.19], [-1.86, 12.51, 12.95], [-1.32, 10.12, 13.51], [2.7, 7.64, 14.09], [1.6, 10.04, 14.1], [0.17, 7.99, 14.8], [-0.09, 11.82, 14.93], [-2.66, 11.97, 15.67], [-1.64, 9.54, 15.87], [0.91, 9.89, 16.58], [2.02, 7.48, 16.72], [-0.51, 7.78, 17.41], [-0.87, 11.52, 17.56], [1.65, 11.83, 18.29], [2.74, 9.41, 18.46], [0.2, 9.72, 19.16], [1.29, 7.3, 19.31], [-1.24, 7.58, 20.06], [-1.61, 11.37, 20.19], [0.92, 11.66, 20.91], [2.0, 9.24, 21.03], [-0.54, 9.54, 21.71], [0.59, 7.16, 21.97], [3.12, 7.44, 22.69], [-2.31, 11.23, 22.8], [5.65, 10.58, 2.41], [5.98, 6.8, 2.52], [8.51, 6.53, 3.27], [7.42, 8.93, 3.48], [4.89, 8.63, 4.16], [3.8, 11.04, 4.26], [6.33, 10.75, 5.0], [6.68, 6.98, 5.15], [4.16, 6.68, 5.86], [3.08, 9.11, 6.03], [5.62, 8.81, 6.74], [4.53, 11.22, 6.89], [7.05, 10.94, 7.62], [7.43, 7.15, 7.78], [4.89, 6.87, 8.45], [3.79, 9.29, 8.6], [6.36, 9.0, 9.28], [5.22, 11.38, 9.54], [2.67, 11.09, 10.27], [8.15, 7.32, 10.4], [5.65, 7.08, 10.95], [4.54, 9.41, 11.07], [7.02, 9.15, 11.89], [5.87, 11.57, 12.21], [3.09, 12.04, 12.93], [4.12, 9.7, 13.35], [7.81, 7.64, 14.02], [6.69, 10.0, 14.13], [5.21, 7.95, 14.89], [4.9, 11.52, 15.02], [2.39, 12.0, 15.68], [3.41, 9.59, 15.93], [6.0, 9.84, 16.64], [7.1, 7.48, 16.68], [4.54, 7.73, 17.41], [4.17, 11.54, 17.57], [6.72, 11.8, 18.3], [7.8, 9.42, 18.43], [5.26, 9.72, 19.17], [6.33, 7.3, 19.3], [3.8, 7.58, 20.07], [3.44, 11.36, 20.2], [5.97, 11.66, 20.91], [7.06, 9.24, 21.03], [4.5, 9.53, 21.72], [5.64, 7.16, 21.96], [8.17, 7.44, 22.69], [2.73, 11.23, 22.79], [2.45, 1.51, 14.25]]}, "run_times": ["search for forms and paths on the learned potential PET-MAD, 31 runs (95 to 169 atoms): 1 to 3,106 s each on 8 vCPUs (AMD EPYC, AMD EPYC 9755, Intel Xeon).", "search for forms and paths on the learned potential PET-MAD, 4 runs (167 to 169 atoms): 31 to 5,581 s each on 16 vCPUs (AMD EPYC, AMD EPYC 9755).", "force constants on the learned potential PET-MAD, from which DFT's optimiser starts, 25 runs (167 to 169 atoms): 42 to 304 s each on 8 vCPUs (AMD EPYC, AMD EPYC 9755, Intel Xeon).", "r²SCAN relaxations of forms, paths and saddles in the DFT code, 35 runs (167 to 169 atoms): 12 to 158 s each on one H100.", "r²SCAN single point, with a search for lower electronic states, in the DFT code, 21 runs (167 to 169 atoms): 59 to 88 s each on one H100.", "PBEsol stresses of the perfect crystal, for its lattice, in the DFT code (2 atoms): 13 s on 16 vCPUs (AMD EPYC).", "PBEsol single point, with a search for lower electronic states, in the DFT code, 8 runs (167 to 169 atoms): 28 to 40 s each on one H100.", "RPBE stresses of the perfect crystal, for its lattice, in the DFT code (2 atoms): 13 s on 16 vCPUs (AMD EPYC).", "RPBE single point, with a search for lower electronic states, in the DFT code, 8 runs (167 to 169 atoms): 27 to 37 s each on one H100.", "r²SCAN single point, with a search for lower electronic states, in the DFT code (168 atoms): 60 s on one H200.", "PBEsol single point, with a search for lower electronic states, in the DFT code (168 atoms): 29 s on one H200.", "RPBE single point, with a search for lower electronic states, in the DFT code (168 atoms): 27 s on one H200.", "r²SCAN relaxations of forms, paths and saddles in the DFT code, 8 runs (95 to 96 atoms): 235 to 656 s each on 8 vCPUs (AMD EPYC 9755).", "r²SCAN single point, with a search for lower electronic states, in the DFT code, 8 runs (95 to 96 atoms): 676 to 1,275 s each on 8 vCPUs (AMD EPYC, AMD EPYC 9755, Intel Xeon 6975P-C).", "PBEsol single point, with a search for lower electronic states, in the DFT code, 4 runs (95 to 96 atoms): 238 to 504 s each on 8 vCPUs (AMD EPYC, AMD EPYC 9755).", "RPBE single point, with a search for lower electronic states, in the DFT code, 4 runs (95 to 96 atoms): 251 to 564 s each on 8 vCPUs (AMD EPYC, AMD EPYC 9755)."]}